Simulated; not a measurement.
{"conductor": "Ru (hcp)", "space_group": "P6_3/mmc (194)", "shape": "a free-standing (10-10) film with both faces ending in Ru that, as cut, lies 0.78 Å above the next layer", "atoms_in_the_bare_cut's_repeat": "Ru6", "cover_on_the_upper_face": "F", "nominal_thickness_nm_at_r²SCAN's_lattice": 0.7, "series": ["The (10-10) films of Ru (hcp) with both faces ending in Ru that, as cut, lies 0.78 Å above the next layer, with F on the upper face", "Covers on the 0.70 nm (10-10) film of Ru (hcp) with both faces ending in Ru that, as cut, lies 0.78 Å above the next layer"], "about": "The ballistic conductance counts the channels that are open along the current, with the atoms at rest. It's the most that this perfect periodic structure could pass, with ideal contacts, and isn't a resistivity: a real line conducts far less once it's longer than a mean free path, and roughness can scatter its surface's states most.", "method": "Plane-wave PAW DFT in VASP, in r²SCAN, PBEsol and RPBE, at 450 eV, with the datasets F and Ru_pv, about 13 Å of vacuum and no dipole correction. The structure is r²SCAN's, and in PBEsol and RPBE it's scaled evenly to that method's own bulk volume, without being relaxed again. The self-consistent run, which gives the work function, has a Gaussian smearing of 0.06 eV, and k-points that span 60 Å or more. In its fixed potential we took the bands and their slopes at 187 k-points in r²SCAN. Our own script then continued each level linearly across its cell of that mesh, found the chemical potential at 300 K, and averaged the number of open channels over the electrons' energies. The bulk's values are calculated likewise, along the same direction. The nominal thickness is that of a layer that holds the conductor's atoms at the bulk's mean volume for an atom. The adsorption energy is over the bare film and half of a molecule of F2, at 0 K and with no zero-point energy, so a negative one binds. 1 fΩ m² is 10⁻¹⁵ Ω m², and one quantum is 77.5 µS.", "structure_found_by": "It's a flat cut through the crystal. It keeps r²SCAN's bulk lattice along its plane, in the shortest repeat. PBEsol relaxed all its atoms, both as cut and from a shaken start with no symmetry. The shaken one ended no lower, to within 4 meV, so r²SCAN then relaxed the other. Longer repeats and other packings weren't searched, so it needn't be the lowest form, and a real film might reconstruct or break up. One F atom in each repeat was then set on the upper face at 6 places in turn, and the whole film was shaken and relaxed in PBEsol. Those ended up to 0.13 eV apart, and r²SCAN relaxed the lowest, in any symmetry that it nearly had and that cost it no energy. It did the same for the next that was over 0.02 eV higher, and this is the lower of the two. Other coverages, other orders and starts beneath the face weren't tried. The cover has one atom in each repeat of the bare film, or 8.7 per nm². It's perfectly ordered, so it changes the bands but scatters nothing. Its atoms lie 2.7 Å apart, in rows that are 4.3 Å apart and run at 0° to [1-210] and 90° to [0001]. r²SCAN's relaxation has 0.1 eV of smearing, and k-points that span 40 Å or more. With those it also tried a start with parallel moments and one with mixed signs. The cell is 0.014 eV lower with moments, so it was relaxed again with them, and the other methods start from those. Each method's final run also started from larger moments, whose state is taken, with no further relaxation, if it's over 3 meV lower. Another magnetic order may be lower still. The bare film, with which it's compared, is magnetic.", "tests": "Our sums gave free electrons' exact conductance within 1% in one, two and three dimensions, but they can miscount at a node or a small gap, usually upwards, unless the mesh there is very fine. Several metals' bulk conductances are within about 1% of those that a second code, our DFT code, gave by another method, and CoSi's and CuAl2's within 3%. A finer mesh moved most tested bulks' by at most about 1%. In seven films, of Cu, Ru, Mo, NiAl, MoP, CoSi and NbAs, a cutoff of 600 eV, 5 Å more vacuum, denser k-points or a finer mesh for the bands moved r²SCAN's conductance by at most 1.1%, its excess energy by 0.4% and its work function by 0.03 eV (0.7%). ", "lab_check": "The conductance hasn't been checked against measurements. The work functions missed our check, on 24 clean faces of ten elements, in films of 1.5 nm or more, against Derry, Kern and Worth's recommended values (as arXiv:1902.07811 quotes them). On average r²SCAN's were 0.28 eV (5.9%) off, PBEsol's 0.20 eV (4.2%) and RPBE's 0.41 eV (8.7%), mostly too low, where our mark was 5%. Their changes between faces were 38 to 43% off, against a mark of 35%, though about 89% had the right sign.", "doubts": ["Some of these results are doubtful; see the notes after them."], "results": {"r²SCAN": {"ballistic_conductance_along": {"[1-210]": {"in_quanta_of_2e2_over_h_per_nm_of_width": 12.5, "per_area_of_the_cross_section_per_fOhm_m2": 1.38, "the_bulk's_per_fOhm_m2": 1.46, "over_the_bulk's": 0.944, "over_the_bare_film's": 0.848, "quanta_with_the_chemical_potential_shifted_by_eV": {"-0.2": 11.9, "-0.1": 12.4, "+0.1": 12.5, "+0.2": 11.8}, "percent_in_the_up_spin": 50, "conductivity_over_the_bulk's_if_all_states_had_one_lifetime": 0.681}, "[0001]": {"in_quanta_of_2e2_over_h_per_nm_of_width": 7.86, "per_area_of_the_cross_section_per_fOhm_m2": 0.866, "the_bulk's_per_fOhm_m2": 1.68, "over_the_bulk's": 0.515, "over_the_bare_film's": 0.764, "quanta_with_the_chemical_potential_shifted_by_eV": {"-0.2": 8.94, "-0.1": 8.38, "+0.1": 7.64, "+0.2": 7.13}, "percent_in_the_up_spin": 53, "conductivity_over_the_bulk's_if_all_states_had_one_lifetime": 0.238}}, "density_of_states_at_the_chemical_potential_per_eV_and_atom_of_the_conductor": 1.05, "the_bulk's_density_of_states": 0.771, "mean_of_the_two_faces'_work_functions_eV": 6.09, "adsorption_energy_eV_per_atom": -3.13, "moments_in_the_atoms'_spheres_muB": {"least": -0.05, "most": 0.44, "sum": 0.55}}, "PBEsol": {"lengths_scaled_by": 0.9942, "ballistic_conductance_along": {"[1-210]": {"in_quanta_of_2e2_over_h_per_nm_of_width": 12.9, "per_area_of_the_cross_section_per_fOhm_m2": 1.43, "the_bulk's_per_fOhm_m2": 1.47, "over_the_bulk's": 0.975, "over_the_bare_film's": 0.763, "quanta_with_the_chemical_potential_shifted_by_eV": {"-0.2": 12.3, "-0.1": 12.6, "+0.1": 12.6, "+0.2": 11.3}, "percent_in_the_up_spin": 49, "conductivity_over_the_bulk's_if_all_states_had_one_lifetime": 0.627}, "[0001]": {"in_quanta_of_2e2_over_h_per_nm_of_width": 8.77, "per_area_of_the_cross_section_per_fOhm_m2": 0.971, "the_bulk's_per_fOhm_m2": 1.69, "over_the_bulk's": 0.573, "over_the_bare_film's": 0.673, "quanta_with_the_chemical_potential_shifted_by_eV": {"-0.2": 8.87, "-0.1": 8.79, "+0.1": 8.36, "+0.2": 7.51}, "percent_in_the_up_spin": 52, "conductivity_over_the_bulk's_if_all_states_had_one_lifetime": 0.234}}, "density_of_states_at_the_chemical_potential_per_eV_and_atom_of_the_conductor": 1.4, "the_bulk's_density_of_states": 0.777, "mean_of_the_two_faces'_work_functions_eV": 6.04, "adsorption_energy_eV_per_atom": -3.02, "moments_in_the_atoms'_spheres_muB": {"least": 0.0, "most": 0.09, "sum": 0.13}}, "RPBE": {"lengths_scaled_by": 1.0099, "ballistic_conductance_along": {"[1-210]": {"in_quanta_of_2e2_over_h_per_nm_of_width": 12.6, "per_area_of_the_cross_section_per_fOhm_m2": 1.37, "the_bulk's_per_fOhm_m2": 1.43, "over_the_bulk's": 0.954, "over_the_bare_film's": 0.785, "quanta_with_the_chemical_potential_shifted_by_eV": {"-0.2": 12.1, "-0.1": 12.3, "+0.1": 12.5, "+0.2": 11.3}, "percent_in_the_up_spin": 50, "conductivity_over_the_bulk's_if_all_states_had_one_lifetime": 0.635}, "[0001]": {"in_quanta_of_2e2_over_h_per_nm_of_width": 8.29, "per_area_of_the_cross_section_per_fOhm_m2": 0.904, "the_bulk's_per_fOhm_m2": 1.65, "over_the_bulk's": 0.548, "over_the_bare_film's": 0.68, "quanta_with_the_chemical_potential_shifted_by_eV": {"-0.2": 8.67, "-0.1": 8.83, "+0.1": 7.86, "+0.2": 7.41}, "percent_in_the_up_spin": 53, "conductivity_over_the_bulk's_if_all_states_had_one_lifetime": 0.232}}, "density_of_states_at_the_chemical_potential_per_eV_and_atom_of_the_conductor": 1.35, "the_bulk's_density_of_states": 0.845, "mean_of_the_two_faces'_work_functions_eV": 5.88, "adsorption_energy_eV_per_atom": -2.78, "moments_in_the_atoms'_spheres_muB": {"least": -0.01, "most": 0.21, "sum": 0.28}}}, "agreement_on_the_conductance_per_area": {"[1-210]": {"range_across_methods_as_percent_of_their_mean": 5, "it_is": "within 3% of the bulk's in at least one method"}, "[0001]": {"range_across_methods_as_percent_of_their_mean": 11, "it_is": "below the bulk's in every method"}}, "inside_the_film": {"about": "In r²SCAN. The shares of the conductance along [1-210] weigh each state by its projections on the atoms' spheres, which favour d orbitals.", "layers": 6, "spacings_of_the_top_layers_in_the_bulk_and_here_A": [[0.782, 0.77], [1.564, 1.526], [0.782, 0.76]], "the_cover": {"atoms_per_nm2": 8.7, "height_over_the_conductor's_highest_atom_A": 1.79, "bonds_within_1.25_times_its_shortest_A": {"Ru": [1.87]}, "percent_of_the_conductance": 2.3}, "percent_of_the_conductance_by_layer_from_the_top": [["Ru", 18.6], ["Ru", 15.2], ["Ru", 13.5], ["Ru", 14.2], ["Ru", 17.6], ["Ru", 18.6]]}, "structure_in_r²SCAN": {"repeat_A": [[2.7086, 0.0, 0.0], [0.0, 4.2646, 0.0]], "currents'_directions": {"[1-210]": [1.0, 0.0, 0.0], "[0001]": [0.0, 1.0, 0.0]}, "atoms_A": [["Ru", 1.424, 5.297, 7.583], ["Ru", 0.07, 3.177, 8.231], ["Ru", 0.07, 5.307, 9.821], ["Ru", 1.424, 3.15, 10.581], ["Ru", 1.424, 5.263, 12.107], ["Ru", 0.07, 3.229, 12.878], ["F", 0.07, 2.702, 14.667]], "their_moments_muB": [0.43, -0.01, 0.03, 0.02, -0.06, 0.06, 0.01]}, "notes_on_the_results": {"doubts": ["It has moments in r²SCAN, unlike the bulk in these runs. r²SCAN tends to overestimate a metal's moments, so they may be too large or spurious.", "The methods differ by over half on the largest moment, which is part of their spread."]}, "run_times": ["r²SCAN relaxation of a bulk crystal, in VASP, 2 runs (2 atoms): 24 to 67 s each on 16 vCPUs (AMD EPYC).", "r²SCAN bands of a bulk crystal, in VASP (2 atoms): 178 s on 16 vCPUs (AMD EPYC).", "PBEsol relaxation of a bulk crystal, in VASP, 2 runs (2 atoms): 9 to 29 s each on 16 vCPUs (AMD EPYC).", "PBEsol bands of a bulk crystal, in VASP (2 atoms): 74 s on 16 vCPUs (AMD EPYC).", "RPBE relaxation of a bulk crystal, in VASP, 2 runs (2 atoms): 18 to 44 s each on 16 vCPUs (AMD EPYC, Intel Xeon).", "RPBE bands of a bulk crystal, in VASP (2 atoms): 67 s on 16 vCPUs (AMD EPYC).", "PBEsol relaxation of a film, in VASP, 10 runs (6 to 7 atoms): 58 to 771 s each on 16 vCPUs (AMD EPYC, Intel Xeon).", "r²SCAN relaxation of a film, in VASP, 6 runs (6 to 7 atoms): 206 to 1,150 s each on 16 vCPUs (AMD EPYC, Intel Xeon).", "r²SCAN single point of a film, in VASP, 9 runs (6 to 7 atoms): 360 to 925 s each on 16 vCPUs (AMD EPYC, Intel Xeon).", "r²SCAN bands of a film, in VASP, 2 runs (6 to 7 atoms): 1,258 to 2,681 s each on 16 vCPUs (Intel Xeon).", "r²SCAN single point of a bulk crystal, in VASP (2 atoms): 294 s on 16 vCPUs (AMD EPYC).", "PBEsol bands of a film, in VASP, 2 runs (6 to 7 atoms): 625 to 799 s each on 16 vCPUs (AMD EPYC, Intel Xeon).", "PBEsol single point of a film, in VASP, 3 runs (6 to 7 atoms): 222 to 320 s each on 16 vCPUs (AMD EPYC, Intel Xeon).", "PBEsol single point of a bulk crystal, in VASP (2 atoms): 55 s on 16 vCPUs (AMD EPYC).", "RPBE bands of a film, in VASP, 2 runs (6 to 7 atoms): 628 to 826 s each on 16 vCPUs (AMD EPYC).", "RPBE single point of a film, in VASP, 3 runs (6 to 7 atoms): 202 to 277 s each on 16 vCPUs (AMD EPYC, Intel Xeon).", "RPBE single point of a bulk crystal, in VASP (2 atoms): 94 s on 16 vCPUs (AMD EPYC).", "PBEsol relaxation of a film, in VASP, which ended unfinished (7 atoms): 1,108 s on 16 vCPUs (AMD EPYC).", "r²SCAN relaxation of a molecule, in VASP, 2 runs (2 atoms): 22 to 31 s each on 16 vCPUs (AMD EPYC).", "r²SCAN single point of a molecule, in VASP (2 atoms): 42 s on 16 vCPUs (AMD EPYC).", "PBEsol relaxation of a molecule, in VASP, 2 runs (2 atoms): 6 to 47 s each on 16 vCPUs (AMD EPYC).", "PBEsol single point of a molecule, in VASP (2 atoms): 12 s on 16 vCPUs (AMD EPYC).", "RPBE relaxation of a molecule, in VASP, 2 runs (2 atoms): 8 to 17 s each on 16 vCPUs (AMD EPYC).", "RPBE single point of a molecule, in VASP (2 atoms): 12 s on 16 vCPUs (AMD EPYC)."]}